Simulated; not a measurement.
{"formula": "Ca2TiSnSi2O10", "space_group": "P-1", "property": "point defect", "of": {"defect": "P on Si's site"}, "method": {"name": "r²SCAN supercell at one k-point, searched from several starting structures in PBEsol, corrected for its size, and set against HSE06's band edges", "program": "VASP 6.6.1, with our DFT code for the band edges and the permittivity, and pydefect 0.10.1 for the correction"}, "notes": ["Charges from +1 to −1 were calculated, in a supercell of 80 atoms whose images lie 10.1 Å apart. There, at one mean-value k-point, away from Γ, VASP relaxed eleven defect structures with PBEsol, and then, with r²SCAN, the best at each charge that the defect held. A relaxation stops, often at its first step in the second functional, once it is predicted to gain under 4 meV more in the first or 8 meV in the second, and that gain is counted. One that runs out of steps may have up to 50 meV left. The size correction (after Kumagai and Oba) uses a static permittivity of 11 to 21 by axis.", "Only the nearest neighbours are listed, so longer bonds may be left out. In such a compound of Ti, HSE06's gap may be too wide as well as too narrow, and the levels' depths err with it. The edges' error also passes into the formation energies of charged states, and of those with a shallow or localised carrier.", "The remaining notes are on the crystal's structure and ground state.", "In a wide-gap oxide of Ti, V, Nb, Ta, Mo or W, the gap in r²SCAN is typically 0 to 15% below the measured edge of absorption, by our tests."], "caution": "Some of these results are doubtful; see the notes after them.", "values": {"host_band_gap_eV": 5.05, "stable_charges": [1, 0], "further_charges_may_be_stable": true, "transition_levels": [{"charges": "+1/0", "above_valence_band_eV": 3.83, "below_conduction_band_eV": 1.22, "kind": "electron localised at the defect"}], "formation_energy_with_fermi_level_at_valence_band_top_eV": {"+1": -3.01, "0": 0.82}, "formation_energy_with_fermi_level_in_mid_gap_eV": -0.49, "growth_for_these_energies": {"favours_the_defect": "most", "chemical_potentials_from_elements_at_0_K_eV": {"P": -2.38, "Si": -3.46}, "in_equilibrium_with": ["elemental Sn", "solid CaSnSiO₅ from the Materials Project", "solid SiO₂ from the Materials Project", "solid SnO₂ from the Materials Project", "solid Ca₃(PO₄)₂ from the Materials Project"]}, "unpaired_electrons": {"+1": 0, "0": 1}, "capture_of_a_carrier": {"charge_before": 0, "captures": "hole", "zero_phonon_line_eV": 3.83, "relaxation_energy_eV": 1.01, "mean_phonon_energy_meV": 85, "huang_rhys_factor": 11.9, "classical_barrier_to_nonradiative_capture_eV": 1.97, "emission_peak_if_radiative_eV": 2.82, "emission_width_at_300_K_eV": 0.71}}, "structure": {"cell": {"a": 5.462, "b": 5.534, "c": 7.132, "alpha": 104.47, "beta": 103.35, "gamma": 106.02}, "sites": [["Ca", "2i", 0.3334, 0.6666, 0.2245], ["Ti", "1a", 0, 0, 0], ["Sn", "1b", 0, 0, 0.5], ["Si", "2i", 0.3211, 0.6837, 0.7513], ["O", "2i", 0.0799, 0.9243, 0.2405], ["O", "2i", 0.1001, 0.6843, 0.8735], ["O", "2i", 0.2682, 0.3871, 0.5994], ["O", "2i", 0.3222, 0.8879, 0.6206], ["O", "2i", 0.386, 0.2418, 0.0783]], "relaxed_in": "r²SCAN", "starting_structure": "a calculated one from the Materials Project"}, "ground_state": {"method": "r²SCAN", "program": "our DFT code", "energy_above_hull_meV_per_atom": 1, "magnetic_order": "none"}, "notes_on_the_results": {"notes": ["Aligned by the mean electrostatic potential, HSE06's valence-band top lies 0.78 eV below r²SCAN's, and its conduction-band bottom 0.61 eV above r²SCAN's, whose gap is 3.66 eV with the supercell's settings. These values leave out spin–orbit coupling, which hardly changes the ground state's gap. Unless it is said below, a deep level stays put while those edges move, so its depth changes by that edge's shift.", "At the level (+1/0) the electron is localised on a single Ti (one with 6 O neighbours). Its energy is taken from the orbital that it fills, in the distorted cell with that orbital empty, since r²SCAN would spread it out, and moves with the conduction-band bottom from r²SCAN to HSE06. It isn't known whether the defect can turn negative, since no starting structure put a second electron into the first one's distortion.", "At a charge of +1, it has 4 O at 1.55 Å, where Si had 4 O at 1.64 Å. At a charge of 0 the defect has the localised electron. 90% of its orbital is on one Ti. The Ti's 6 bonds to O, of 1.84 to 2.17 Å, lengthen by between 0.03 and 0.15 Å.", "These energies put the crystal 1 meV per atom above its competing phases of other formulas, which is within the functional's error, so it is taken as level with them, which narrows the chemical potentials' range or fixes them.", "At a charge of 0 the defect can capture a hole from the valence-band top, which frees 3.83 eV. The atoms then move, by 2.3 amu^½ Å in mass-weighted distance, and give 1.01 eV to phonons, so the emission peaks at 2.82 eV. Of that relaxation, 0.40 eV is the correction for the cell's size, mostly for the ions' polarisation beyond it. The motion and its forces are only those within the cell. By the forces that set off that motion, the phonons' mean energy is 85 meV, and so the Huang–Rhys factor is 12. That makes the band 0.69 eV wide at half its height in the cold, and 0.71 eV at 300 K. The two states' parabolas cross 2.0 eV up, which is the classical barrier to capture without light. Any error in HSE06's gap passes into these energies. Stiff modes rule the phonons' mean energy, so the Huang–Rhys factor is a lower bound. The hole is taken from its band's edge, though by this method it first traps itself in this crystal, by 1.06 eV, which would lower the zero-phonon line by as much. In our tests in GaN, this method's emission peaks were 0.15 to 0.9 eV too low.", "By this method an electron also traps itself in the perfect crystal, by 0.92 eV, so no more than the rest of its depth binds it to the defect.", "With the Fermi level at the valence-band top, the formation energy is 7.91 eV at a charge of −1. By these runs that charge is never stable, and in a larger cell the defect may not keep it.", "O₂ is taken as no richer than at 1000 K and 1 bar, and all else is at 0 K. With the Fermi level less than 3.01 eV above the valence-band top its energy is below zero, so it would form until it had pushed the Fermi level back."], "on_the_method": {"known_error": "Twenty donors' levels were 0.15 eV from measured ones on average, but the seven deeper than 0.1 eV were 0.4 off and the worst 1.4; formation energies were 0.5 eV off for Schottky and Frenkel pairs, nearly all in halides, and a like calculation of neutral oxygen vacancies was 0.8 eV off."}}, "run_times": {"this_property": ["Our DFT code, r²SCAN single point (16 atoms, 60 k-points): 14 s on 4 vCPUs (Intel Xeon).", "Our DFT code, HSE06 single point with band energies (16 atoms, 36 k-points, bands at 6 k-points): 74 s on 16 vCPUs (AMD EPYC).", "Our DFT code, r²SCAN single point with band energies (16 atoms, 120 k-points, bands at 4 k-points): 10 s on 16 vCPUs (AMD EPYC).", "Our DFT code, r²SCAN DFPT Γ-point phonons, permittivity and Born charges with their ground state (16 atoms, 60 k-points, further k-points of its own for the field's response): 32 s on 16 vCPUs (AMD EPYC).", "pydefect, finite-size charge corrections, 15 runs: 2 to 3 s each on 4 vCPUs (AMD EPYC), summing to 35 s.", "Its runs, timed or not, include those on the perfect crystal, and any on an element, but not those behind its hull of competing phases."]}}